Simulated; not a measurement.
{"formula": "Tl2CuAsO4", "space_group": "P2_1/c", "property": "electric field gradients and quadrupole couplings", "method": {"name": "r²SCAN", "program": "dft", "known_error": "In our tests on 74 crystals, 83 quadrupole couplings of various elements lay typically 10% from the measured ones, and within 25% four times in five, though small ones can be far off."}, "notes": ["The gradients are for atoms at rest. Vzz is the tensor's principal value of largest size. A coupling is the size of eQVzz/h, for the isotope's tabulated quadrupole moment Q (Stone, IAEA, INDC(NDS)-0833, 2021). A site's number counts its element's sites in the structure's order.", "Spin–orbit coupling is left out, which can move the gradients at and beside Tl. In our tests it moved some heavy elements' by next to nothing, and Bi's in Bi₂Se₃ by over half.", "We haven't compared a gradient at Tl1 and Tl2 with measurement, so the known error doesn't cover it.", "The remaining notes are on the crystal's structure and ground state.", "r²SCAN binds monovalent Cu in oxides too weakly against divalent Cu and the metal, by about 0.1 eV for each Cu atom in our test against measurement. So it makes Cu₂O unstable against CuO and Cu, though the real one is stable.", "r²SCAN puts Cu's and Ag's filled d levels too high, so such a compound's gap is typically 0.8 to 1.5 eV too narrow, and can close."], "values": {"sites": {"Tl1": {"Vzz_1e21_V_per_m2": 12.0, "asymmetry": 0.76}, "Tl2": {"Vzz_1e21_V_per_m2": -9.52, "asymmetry": 0.25}, "Cu": {"Vzz_1e21_V_per_m2": -8.29, "asymmetry": 0.63, "Vzz_axis": "towards a neighbouring O", "isotope": "63Cu", "quadrupole_coupling_size_MHz": 44.1, "highest_NQR_line_MHz": 23.4}, "As": {"Vzz_1e21_V_per_m2": 3.71, "asymmetry": 0.71, "isotope": "75As", "quadrupole_coupling_size_MHz": 27.9, "highest_NQR_line_MHz": 15.1}, "O1": {"Vzz_1e21_V_per_m2": 12.3, "asymmetry": 0.24, "isotope": "17O", "quadrupole_coupling_size_MHz": 7.63, "highest_NQR_line_MHz": 2.26}, "O2": {"Vzz_1e21_V_per_m2": 10.6, "asymmetry": 0.56, "isotope": "17O", "quadrupole_coupling_size_MHz": 6.55, "highest_NQR_line_MHz": 1.87}, "O3": {"Vzz_1e21_V_per_m2": 11.5, "asymmetry": 0.62, "isotope": "17O", "quadrupole_coupling_size_MHz": 7.11, "highest_NQR_line_MHz": 2.0}, "O4": {"Vzz_1e21_V_per_m2": 12.2, "asymmetry": 0.18, "isotope": "17O", "quadrupole_coupling_size_MHz": 7.53, "highest_NQR_line_MHz": 2.24}}}, "structure": {"cell": {"a": 8.648, "b": 5.358, "c": 12.097, "beta": 98.56}, "sites": [["Tl", "4e", 0.0084, 0.2585, 0.3858], ["Tl", "4e", 0.3088, 0.2275, 0.1438], ["Cu", "4e", 0.4895, 0.1953, 0.9194], ["As", "4e", 0.2862, 0.7585, 0.3708], ["O", "4e", 0.101, 0.6606, 0.8191], ["O", "4e", 0.3006, 0.0589, 0.8504], ["O", "4e", 0.3188, 0.6822, 0.0112], ["O", "4e", 0.4188, 0.5876, 0.8071]], "relaxed_in": "r²SCAN", "starting_structure": "a calculated one from the Materials Project"}, "ground_state": {"method": "r²SCAN", "program": "dft", "energy_above_hull_meV_per_atom": 19, "magnetic_order": "none"}, "notes_on_the_results": {"notes": ["By Löwdin's projections, Cu's d orbitals hold 9.66 electrons, and dxy + dx²−y² − (dxz + dyz)/2 − dz² is +0.25, with z along the axis of Vzz. These counts move charge from anions to cations, so they compare only between sites with like neighbours, and to about 0.03 electron. A positive imbalance makes Vzz more positive, but uneven p orbitals, which aren't counted, often outweigh it."]}, "run_times": {"this_property": ["r²SCAN single point with electric field gradients (32 atoms, 72 k-points): 20 s on 16 vCPUs (AMD EPYC).", "r²SCAN single point (32 atoms, 72 k-points): 20 s on 16 vCPUs (AMD EPYC).", "Together these used 11 vCPU-minutes."]}}